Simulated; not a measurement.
{"formula": "MgAg3Al2", "space_group": "P4/mmm", "property": "Bader charges", "method": {"name": "r²SCAN, with Bader's analysis of the density", "program": "our DFT code", "known_error": "In our tests on over 100 crystals, our DFT code's and VASP's mean charges of an element differed by 0.01 e in the median, and by about 0.3 e at most, in perchlorates, where our DFT code's match a calculation with all the electrons."}, "notes": ["Sites are numbered by element in the order of the structure's list, and are given only where an element's atoms differ by 0.05 e or more.", "A Bader charge is not an oxidation state: in a salt it's usually smaller, and in an alloy it also counts how the atoms share the space.", "Our own script averages the atoms' charges, and gives any maximum of the density on a bond between two like atoms of a non-metal or metalloid to those atoms.", "Electrons between the atoms, as in an electride, count as an atom's unless the density has a maximum there."], "values": {"mean_charges_e": {"Mg": 1.58, "Ag": -1.27, "Al": 1.12}, "charges_of_unlike_sites_e": {"Ag1": -1.07, "Ag2": -1.37}, "mean_basin_volumes_Å3": {"Mg": 6.1, "Ag": 24.1, "Al": 11.0}}, "structure": {"cell": {"a": 3.229, "c": 9.614}, "sites": [["Mg", "1a", 0, 0, 0], ["Ag", "1d", 0.5, 0.5, 0.5], ["Ag", "2h", 0.5, 0.5, 0.1803], ["Al", "2g", 0, 0, 0.3358]], "relaxed_in": "r²SCAN", "starting_structure": "a calculated one from the Alexandria database"}, "ground_state": {"method": "r²SCAN", "program": "our DFT code", "energy_above_hull_meV_per_atom": 56, "magnetic_order": "none"}, "run_times": {"this_property": ["Our DFT code, r²SCAN single point with Bader charges (6 atoms, 864 k-points): 13 s on 4 vCPUs (AMD EPYC)."]}}